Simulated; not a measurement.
{"formula": "KCuCl4", "space_group": "P2_1/c", "property": "effective masses", "method": {"name": "r²SCAN+rVV10 without spin–orbit coupling or phonons, as the bare bands' conductivity masses, averaged over each edge's carriers at 300 K", "program": "The DFT code and BoltzTraP2 26.3.1"}, "notes": ["A carrier's mass is the harmonic mean over directions.", "The distance to the next band is the least at one k-point, among the states within 0.1 eV of the edge.", "Coordinates of k are in the reciprocal axes of the conventional cell."], "caution": "Some of these results are doubtful; see the notes after them.", "structure": {"cell": {"a": 6.726, "b": 5.582, "c": 9.234, "beta": 120.4}, "sites": [["K", "2a", 0, 0, 0], ["Cu", "2d", 0.5, 0, 0.5], ["Cl", "4e", 0.1304, 0.016, 0.3839], ["Cl", "4e", 0.4645, 0.7057, 0.3337]], "relaxed_in": "r²SCAN+rVV10", "starting_structure": "a calculated one from the Alexandria database"}, "values": {"electron_mass_mₑ": 7.0, "electron_masses_by_direction_mₑ": {"at 5° from the normal to the bc plane": 3.5, "along b": 12, "at 5° from c": 16}, "electron_density_of_states_mass_mₑ": 8.9, "effective_density_of_conduction_states_at_300_K_per_cm3": 6.6e+20, "conduction_bottom_at": "Γ", "distance_to_the_next_conduction_band_eV": 0.0, "hole_mass_mₑ": 8.4, "hole_masses_by_direction_mₑ": {"at 2° from the normal to the ab plane": 6.5, "along b": 9.5, "at 2° from a": 10}, "hole_density_of_states_mass_mₑ": 16, "effective_density_of_valence_states_at_300_K_per_cm3": 1.6e+21, "valence_top_at": "near k = (0.33, 0, −0.33)", "distance_to_the_next_valence_band_eV": 0.0}, "ground_state": {"method": "r²SCAN+rVV10", "program": "dft", "energy_above_hull_meV_per_atom": 28, "magnetic_order": "none"}, "notes_on_the_results": {"notes": ["The gap of these bands, 1.01 eV, is well under HSE06's with spin–orbit coupling, 1.93, but HSE06 can overstate the gaps of such compounds, so either may be the nearer.", "The remaining notes are on the crystal's structure and ground state.", "At its size, the gap in r²SCAN+rVV10 is typically 20 to 40% too narrow, by our tests, and can be under half the real one."], "on_the_method": {"known_error": "We have no test on bands as narrow as its electrons' and holes', whose masses depend strongly on the functional, and whose real carriers often hop as small polarons."}}, "run_times": {"this_property": ["r²SCAN+rVV10 single point with band energies, 5 runs (12 atoms, 36 k-points): from 14 s (bands at 320 k-points) to 23 s (bands at 56 k-points) on 16 vCPUs, summing to 94 s.", "r²SCAN+rVV10 single point with band energies (12 atoms, 36 k-points, bands at 1 k-point): 12 s on 4 vCPUs (Intel Xeon).", "BoltzTraP2, band interpolation and Boltzmann transport (12 atoms, 8 bands, 575 irreducible k-points): 7 s on 4 vCPUs (AMD EPYC).", "Together these used 26 vCPU-minutes."]}}